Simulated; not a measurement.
{"material": "amorphous La₂Si₂O₇", "defect": "Y in place of La", "method": "These results are calculated by density functional theory, in the hybrid HSE06 unless a key names another functional. The film is modelled by 6 periodic cells, with no surface, which were chosen from 8 for a low energy, a wide gap and few dangling bonds. First the learned potential PET-MAD-S 1.6 quenched them from the melt at about 70 K/ps, with springs to keep hot anions from pairing. r²SCAN then aged each by keeping whichever of over 100 local disturbances lowered it, and r²SCAN+rVV10 relaxed it to zero stress. Plain r²SCAN then relaxed its atoms once more. Each site is a random La atom of a cell. The film only relaxes about the defect, and isn't melted or annealed with it, so an impurity that was there during growth may be bonded otherwise. Our plane-wave PAW DFT code relaxed each charge at fixed volume and spin, first in r²SCAN (500 eV) from distorted starts and from the neighbouring charges' structures, and then in HSE06 (450 eV) from the best of those, at Γ. Spin–orbit coupling and zero-point motion are left out. Charged cells have Kumagai and Oba's correction, and vertical levels that of Gake et al., both in our own code, with the film's dielectric constants from perturbation theory in r²SCAN, at Γ in one to three of its cells.", "known_error": "In our tests, mostly on vacancies, H and main-group guests in oxides and nitrides, a site's thermodynamic level in HSE06 moved by 0.05 eV in VASP at the same structures (root mean square), by 0.2 in a cell four times as large, and by 0.2 with 60% more starts, which moved a mean of six sites by 0.1. Most hardly moved, and a few by 1 eV or more. Those starts moved HSE06's vertical levels by 0.4 eV, and formation energies in both HSE06 and r²SCAN by 0.2, apart from two sites in Si₃N₄. Where we compared them, HSE06's gaps of such cells lay from about 1.5 eV under measured ones (SiO₂ and AlN) to about 1 over (Nb₂O₅), so whether a level near an edge is in a real film's gap isn't settled.", "check_against_measurements": "In HSE06, eleven vertical levels in amorphous oxides were 0.9 eV from measured absorption, photoemission and detrapping energies (root mean square), which misses our bar of 0.6, though an absorption also has the attraction that these leave out. The error in a change was 1.2 eV, against 2.1 for predicting none. HSE06's thermodynamic levels in two silicate glasses failed against redox potentials in melts: under 80% of pairs were in order, and changes were worse than predicting none. A melt compensates each charge and these cells don't, and the errors follow the defect's charge, by about 1 eV for each unit.", "definitions": "A level is the Fermi level at which two relaxed charges are equal in energy, whatever barrier lies between them. A vertical level keeps the atoms of its first charge, and has no attraction between electron and hole. Each method's edges are its own highest filled and lowest empty levels of the same cell with nothing added. They can be tail states, and they and the film's own traps can lie on the miscoordinated atoms that a fast quench leaves. U is the level at which a charge gains an electron less that at which it loses one. It is given only at sites where every carrier is on or beside the defect, and the spin on the Y changes in both steps with no bond between anions made or broken, so its mean needn't be the difference of the mean levels. A carrier counts as spread if under about half of it lies in a sphere of 15 atoms' volume. So small a cell can't hold a shallow, hydrogen-like state. A state with no unpaired electron is spin-restricted. Each method has its own state of each charge, which is the lowest that it found, except that one with a spread carrier has to be 0.7 eV lower to count, and one with a carrier trapped elsewhere 0.5 eV. Charges that weren't tried can be lower, as the film itself can trap further carriers. A bond is any contact within 0.45 Å of the covalent radii's sum that no third atom bridges at over 80°. Formation energies have the Fermi level at the method's own valence edge, and exchange atoms with hcp Y and double hcp La. They leave out what the glass itself gained, where undoing the defect shows a gain. If the Y held all the change, its formal valence would be the charge plus 3. An atom's spin or share is that in its Voronoi cell.", "charges_tried": ["+1", "0", "−1"], "site": "6 of 6", "place_angstrom": [1.19, 6.81, 2.99], "bonds_of_the_La_that_was_there_in_r2scan": "O at 2.35, O at 2.38, O at 2.44, O at 2.48, O at 2.52, O at 2.58, O at 2.68, O at 2.88 Å", "the_host_cells_atoms_by_number_of_bonds_in_r2scan": {"La": {"6": 3, "7": 9, "8": 8}, "O": {"2": 5, "3": 45, "4": 20}, "Si": {"4": 20}}, "structure_before_relaxing_made_from_the_r2scan_host": {"lattice_angstrom": [[11.977, -0.311, 0.285], [-0.309, 11.547, -0.32], [0.277, -0.315, 11.584]], "positions_angstrom": {"La1": [6.48, 7.74, 9.42], "La2": [6.66, 2.02, 5.07], "La3": [6.73, 9.96, 1.28], "La4": [5.47, 8.17, 4.59], "La5": [9.79, 0.38, -0.18], "La6": [0.75, 9.2, 0.28], "La7": [9.28, 1.43, 8.03], "La8": [9.36, 7.27, 3.29], "La9": [0.95, -0.21, 9.03], "La10": [10.35, 4.17, 1.32], "La11": [0.18, 10.12, 3.99], "La12": [3.38, 5.8, 7.99], "La13": [4.55, 1.27, 8.06], "La14": [9.71, 8.81, 7.21], "La15": [10.14, 1.26, 3.69], "La16": [2.3, 3.26, 2.92], "La17": [10.43, 4.46, 5.61], "La18": [10.85, 5.68, 9.47], "La19": [4.13, 1.22, 0.53], "O20": [10.9, 0.72, 9.35], "O21": [4.3, 6.11, 5.93], "O22": [7.11, 6.42, 4.7], "O23": [6.88, 0.84, 7.22], "O24": [5.88, 3.31, 6.88], "O25": [1.76, 9.28, 9.64], "O26": [8.2, 0.31, 10.0], "O27": [4.76, 9.42, 2.6], "O28": [12.27, -0.19, 2.82], "O29": [6.24, 9.87, 10.7], "O30": [9.47, 3.77, 10.65], "O31": [1.03, 2.46, 6.84], "O32": [11.06, 7.54, 11.03], "O33": [10.6, 5.21, 3.43], "O34": [10.61, 9.65, 9.42], "O35": [6.36, 10.16, 8.28], "O36": [7.37, 7.7, 7.06], "O37": [9.0, 10.79, 2.36], "O38": [4.6, 4.47, 3.8], "O39": [3.07, 10.6, 7.9], "O40": [2.05, 1.42, 4.75], "O41": [12.03, 2.73, 4.66], "O42": [4.12, 8.09, 8.87], "O43": [1.0, 4.77, 1.53], "O44": [1.9, 1.77, 1.2], "O45": [6.54, 0.85, 1.4], "O46": [1.96, 8.95, 2.43], "O47": [4.11, 1.54, 3.18], "O48": [1.06, 5.03, 7.97], "O49": [8.48, 10.72, 6.93], "O50": [2.17, 5.01, 4.57], "O51": [11.52, 7.1, 7.72], "O52": [6.55, 3.22, 2.64], "O53": [7.26, 5.24, 10.86], "O54": [7.47, 9.0, 3.43], "O55": [11.27, 1.8, 1.48], "O56": [9.02, 2.71, 5.3], "O57": [3.42, 3.42, 8.47], "O58": [4.2, 3.59, 1.38], "O59": [4.5, 0.99, 5.71], "O60": [8.79, 9.69, -0.13], "O61": [8.8, 2.25, 1.72], "O62": [9.44, 6.7, 5.76], "O63": [9.03, 7.57, 9.39], "O64": [5.59, 0.6, 10.04], "O65": [7.43, 3.43, 8.99], "O66": [1.95, 6.67, 11.94], "O67": [12.51, -0.58, 11.76], "O68": [2.17, 8.09, 7.31], "O69": [0.2, 9.83, 6.65], "O70": [2.98, 1.52, 10.12], "O71": [0.68, 7.87, 5.06], "O72": [5.75, 5.52, 8.5], "O73": [10.85, 3.44, 7.93], "O74": [9.69, 9.52, 4.64], "O75": [3.6, 6.93, 3.56], "O76": [2.86, 10.77, 3.8], "O77": [0.92, 2.81, 9.33], "O78": [5.92, 5.64, 1.75], "O79": [5.99, 10.03, 5.71], "O80": [2.6, 4.29, 10.76], "O81": [3.07, 10.71, 0.98], "O82": [12.04, 4.78, 11.23], "O83": [7.89, 5.05, 6.98], "O84": [8.52, 6.01, 1.39], "O85": [11.41, 8.09, 2.69], "O86": [8.15, 0.09, 4.7], "O87": [11.52, 0.4, 5.7], "O88": [6.63, 7.78, 0.38], "O89": [7.19, 2.75, 11.6], "Si90": [0.62, 1.9, 5.38], "Si91": [2.9, 9.1, 8.48], "Si92": [7.22, 2.29, 1.43], "Si93": [6.64, 4.35, 7.83], "Si94": [7.87, 3.77, 10.53], "Si95": [0.68, 8.25, 6.63], "Si96": [6.78, -0.47, 9.98], "Si97": [7.84, 6.48, 6.12], "Si98": [3.25, 9.93, 2.38], "Si99": [8.46, 10.24, 3.81], "Si100": [5.3, 4.27, 2.32], "Si101": [7.05, 6.28, 0.76], "Si102": [0.5, 1.01, 1.19], "Si103": [1.53, 5.15, 11.66], "Si104": [9.93, 8.52, 10.4], "Si105": [0.46, 3.54, 7.94], "Si106": [3.66, 5.65, 4.53], "Si107": [6.85, 10.77, 6.81], "Si108": [3.55, 0.76, 4.46], "Si109": [2.51, 3.01, 9.75], "Y110": [1.19, 6.81, 2.99]}}, "gap_in_hse06_ev": 5.77, "gap_in_r2scan_ev": 4.46, "levels": [{"charges": "+1/0", "above_valence_edge_in_hse06_ev": 1.06, "below_conduction_edge_in_hse06_ev": 4.71, "above_valence_edge_in_r2scan_ev": 0.27, "notes_on_hse06": ["Here a carrier lies mainly on the film's atoms beyond the defect's first neighbours at charge +1, in a trap that the film has anyway or that the defect made."]}, {"charges": "0/−1", "above_valence_edge_in_hse06_ev": 5.06, "below_conduction_edge_in_hse06_ev": 0.71, "above_valence_edge_in_r2scan_ev": 4.1, "notes_on_hse06": ["Here a carrier lies mainly on the film's atoms beyond the defect's first neighbours at charge −1, in a trap that the film has anyway or that the defect made."]}], "states_in_hse06": [{"charge": "+1", "unpaired_electrons": 1, "carriers": "some trapped elsewhere in the film", "lowest_of_the_charges_tried_at_fermi_levels": "below 1.06 eV", "formation_energy_in_r2scan_ev": -0.54, "correction_included_in_hse06_ev": 0.03, "bonds_of_the_added_Y": "O at 2.20, O at 2.27, O at 2.30, O at 2.31, O at 2.39, O at 2.41, O at 2.58 Å", "atoms_with_most_spin": [{"atom": "O20", "spin": 0.89, "from_the_added_atom_angstrom": 8.3, "bonds": "La at 2.48, La at 2.48, La at 2.52 Å"}], "other_minima": [{"uncorrected_energy_over_this_in_hse06_ev": 0.53, "unpaired_electrons": 1, "carriers": "on or beside the defect"}, {"uncorrected_energy_over_this_in_hse06_ev": 0.96, "unpaired_electrons": 1}], "unpaired_electrons_tried_in_either_method": [1], "starts": {"HSE06": 3, "r²SCAN": 9}, "largest_force_ev_per_angstrom": 0.037, "relaxed_positions_of_atoms_that_moved_over_0.15_angstrom": {"La5": [9.72, 0.35, 0.06], "La7": [9.14, 1.51, 7.95], "La9": [1.08, -0.33, 9.16], "O33": [10.22, 4.98, 3.49], "O40": [2.11, 1.6, 4.73], "O43": [0.92, 4.93, 1.72], "O50": [2.13, 5.14, 4.41], "O56": [9.01, 2.54, 5.59], "O57": [3.38, 3.43, 8.62], "O80": [2.47, 4.15, 10.97], "O85": [11.51, 7.86, 2.72], "Y110": [1.37, 6.91, 3.01]}}, {"charge": "0", "unpaired_electrons": 0, "lowest_of_the_charges_tried_at_fermi_levels": "above 1.06 eV and below 5.06 eV", "formation_energy_in_r2scan_ev": -0.28, "bonds_of_the_added_Y": "O at 2.20, O at 2.28, O at 2.29, O at 2.31, O at 2.39, O at 2.41, O at 2.57 Å", "unpaired_electrons_tried_in_either_method": [0], "starts": {"HSE06": 1, "r²SCAN": 8}, "largest_force_ev_per_angstrom": 0.045, "relaxed_positions_of_atoms_that_moved_over_0.15_angstrom": {"O33": [10.31, 5.03, 3.45], "O43": [0.96, 4.93, 1.67], "O50": [2.09, 5.16, 4.39], "O56": [9.02, 2.58, 5.43], "O85": [11.5, 7.9, 2.72], "Y110": [1.34, 6.92, 2.96]}}, {"charge": "−1", "unpaired_electrons": 1, "carriers": "some trapped elsewhere in the film", "lowest_of_the_charges_tried_at_fermi_levels": "above 5.06 eV", "formation_energy_in_r2scan_ev": 3.82, "correction_included_in_hse06_ev": 0.18, "bonds_of_the_added_Y": "O at 2.25, O at 2.27, O at 2.34, O at 2.42, O at 2.43, O at 2.43, O at 2.60, O at 2.60 Å", "atoms_with_most_spin": [{"atom": "La15", "spin": 0.28, "from_the_added_atom_angstrom": 6.1, "bonds": "O at 2.46, O at 2.53, O at 2.56, O at 2.57, O at 2.60, O at 2.64, O at 2.64, O at 2.71 Å"}, {"atom": "La10", "spin": 0.18, "from_the_added_atom_angstrom": 4.1, "bonds": "O at 2.40, O at 2.42, O at 2.53, O at 2.54, O at 2.62, O at 2.62, O at 2.75 Å"}, {"atom": "La17", "spin": 0.17, "from_the_added_atom_angstrom": 4.1, "bonds": "O at 2.32, O at 2.33, O at 2.48, O at 2.50, O at 2.65, O at 3.01 Å"}], "other_minima": [{"uncorrected_energy_over_this_in_hse06_ev": 0.37, "unpaired_electrons": 1}], "unpaired_electrons_tried_in_either_method": [1], "starts": {"HSE06": 2, "r²SCAN": 9}, "largest_force_ev_per_angstrom": 0.009, "relaxed_positions_of_atoms_that_moved_over_0.15_angstrom": {"La10": [10.34, 4.16, 1.47], "La17": [10.41, 4.39, 5.47], "O33": [10.81, 5.45, 3.44], "O43": [1.04, 4.87, 1.65], "O50": [2.05, 5.13, 4.42], "O56": [9.0, 2.54, 5.6], "Si106": [3.55, 5.72, 4.44]}}]}